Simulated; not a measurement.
{"formula": "Fe7Co", "space_group": "Immm", "property": "surface energy and work function", "of": {"face": "(0 1 1)", "termination": "half a plane of Fe, with Fe at 0.49 Å, Fe at 0.98 Å, Fe at 1.48 Å and Co at 1.96 Å beneath it as cut"}, "method": {"name": "r²SCAN on a slab", "program": "dft", "known_error": "In our r²SCAN tests on four faces of Fe and Ni, work functions were 0.25 to 1.0 eV too low, and Fe's mean surface energy matched measurement; other magnets' are untested."}, "notes": ["The slab was started in the crystal's magnetic order, and no other was tried at the face.", "The surface stress is rough: in our test on one face of a metal, it went from 0.8 to 1.9 N/m with the mesh and the thickness.", "The moments are sizes, for each element's outermost atoms, however deep those lie. Each is within a sphere whose radius is about 0.4 of its atom's shortest bond, so a change in that bond at the face changes the value by that alone.", "The cut leaves half of one plane on each side, and a face that ends in a whole plane can have very different values.", "The cut breaks 59.2 Fe–Fe (2.47 to 2.88 Å) and 16.9 Fe–Co (2.47 to 2.86 Å) bonds per nm², for the two new faces together.", "The slab is bare and stoichiometric. A learned potential (PET-OMat) chose its cut and starting positions, from which r²SCAN relaxed it. A reconstruction may have been missed, and no other thickness was tried.", "The remaining notes are on the crystal's structure and ground state.", "r²SCAN puts the magnetic metals Cr, Fe and Co too low in energy beside many of their compounds, so one that has been made can seem unstable, most of all where that element is among its competing phases.", "r²SCAN can give a metal moments that are too large, or that the real one lacks, and can choose the wrong order."], "structure": {"cell": {"a": 2.846, "b": 4.043, "c": 16.128}, "sites": [["Fe", "2a", 0, 0, 0], ["Fe", "4i", 0, 0, 0.2501], ["Fe", "4j", 0.5, 0, 0.1258], ["Fe", "4j", 0.5, 0, 0.3768], ["Co", "2c", 0.5, 0.5, 0]], "relaxed_in": "r²SCAN", "starting_structure": "a calculated one from the Alexandria database", "slab": {"atoms": 48, "thickness_A": 11.8, "surface_cell": {"a": 2.85, "b": 16.63, "gamma": 90.0}}}, "values": {"surface_energy_J_per_m2": 2.66, "work_function_eV": 4.36, "tensile_surface_stress_averaged_over_directions_N_per_m": 2.1, "outer_atoms_move_out_from_slab_middle_A": {"Fe": -0.18}, "moment_within_spheres_of_topmost_atoms_μB": {"Fe": 3.12, "Co": 1.92}, "their_moment_within_spheres_in_the_crystal_μB": {"Fe": 2.9, "Co": 1.91}}, "ground_state": {"method": "r²SCAN", "program": "dft", "energy_above_hull_meV_per_atom": 3, "magnetic_order": "ferromagnetic"}, "notes_on_the_results": {"notes": ["Another cut of this face gives 2.63 J/m², as the mean of its two sides."]}, "run_times": {"this_property": ["The learned potential PET-OMat, first guess at the structure, which DFT may not use (8 atoms): 13 s on 4 vCPUs (AMD EPYC).", "The learned potential PET-OMat, screening and relaxations of candidate slabs, 3 runs (at most 96 atoms): from 60 s (1 face) to 2.6 min (14 faces) on 16 vCPUs, summing to 4.7 min.", "r²SCAN relaxation in a fixed cell, 7 runs (spin-polarised, cell with vacuum): from 50 s (16 atoms, 117 k-points, 5 steps) to 4.6 min (64 atoms, 26 k-points, 5 steps) on 16 vCPUs (AMD EPYC), summing to 19 min.", "r²SCAN single point, 12 runs (spin-polarised): from 57 s (8 atoms, 2,394 k-points) to 5.8 min (48 atoms, 76 k-points, cell with vacuum) on 16 vCPUs (AMD EPYC), summing to 28 min.", "Together these used 14 vCPU-hours.", "These runs were for 7 cuts of its faces together."]}}